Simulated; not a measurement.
{"property": "formation energy and charge levels of a defect in a 2D semiconductor or insulator", "host": "monolayer PdS₂ (pentagonal)", "formula": "PdS2", "defect": "Fe on a site of Pd", "symbol": "Fe_Pd", "series": ["Atoms on a site of Pd, in monolayer PdS₂, with what is put in changing", "Monolayers with Fe on the site of a cation, with the host changing"], "method": "Plane-wave PAW DFT in our DFT code, on a free-standing monolayer that repeats only in its plane, with no symmetry and no vibrations. r²SCAN+rVV10 made 83 rough relaxations in a cell of 48 sites at one k-point, from different sites, remade bonds, random moves and net spins, and from the lowest neutral shapes among 120 relaxations in a learned potential. The search had no starts from the learned potential PET-MAD. In 3,051 other cases its starts gave a neutral form over 0.1 eV (4% of a typical gap) below the other first starts' in 1.0%, and such a form of another defect in 2.4%. That test covered only neutral states. r²SCAN+rVV10 relaxed the lowest few at each charge in the main cell of 72 sites at Γ, and HSE06, which has no dispersion here, relaxed the lowest few of those, and each charge's shape at the next. r²SCAN+rVV10 also tried HSE06's lowest. rev-vdW-DF2 relaxed only r²SCAN+rVV10's lowest, or failing that HSE06's. Each of these three functionals has its own lattice, which is held. Forces were brought under 0.025 eV/Å. The charges from −2 to +2 were tried. The screened hybrid is a single point on HSE06's structure. It is r²SCAN with a share of exact exchange that follows the sheet's calculated screening, from 7% at short range to 100% at long range. Spin–orbit coupling is only in the values that name it, which are single points with any moment along the normal. Each listed charge's lowest state in the main cell was tested by our DFT code's search for lower electronic states. A charged cell is corrected to a lone defect by our own form of the dielectric-slab correction (after Komsa and others, Phys. Rev. X 4, 031044), with r²SCAN+rVV10's static polarisabilities and the far atoms' potentials.", "lab_check_and_known_error": "This kind missed its lab check for levels, sites and ionisation energies, and passed it for the type of doping. The levels were measured by tunnelling in Mo and W dichalcogenides on substrates, while these sheets are free, and are themselves uncertain by 0.1 to 0.35 eV. With spin–orbit shifts added, HSE06's one-electron levels missed 21 measured depths by 0.30 eV on average (14% of the gap, against a mark of 10%), mostly by being shallower, and ordered 87% of clearly different pairs rightly. Its charge transition levels missed 12 by 0.29 eV (15%), the screened hybrid's by 0.27 (14%), and both ordered only 55% rightly. HSE06 had the measured type of doping in 24 of 26 cases, and the site, shape or spin in 10 of 14, some of them measured on thicker crystals, and two hosts' ionisation energies missed by 3% on average. Before doubtful measurements were set aside those were 25 of 29, 10 of 15 and, for three hosts, 6%. No formation energy was checked against a measurement. In r²SCAN+rVV10, and mostly in Mo and W dichalcogenides, a cell about twice as large moved formation energies and levels by 0.02 eV on average (under 1% of the mean energy or gap), though a shallow carrier's can move by 0.2. In that functional VASP repeated 49 formation energies to 0.02 eV on average (0.7% of their mean size), and 99 levels to under 0.01 eV (0.3% of the gap). In 59 cases from across this kind, a search with three times the starts found an HSE06 state that was over 0.1 eV lower (4% of a typical gap) at 10 of 195 charges, by up to 0.85 eV, though at none in a Mo or W dichalcogenide.", "definitions": "A defect counts as named while its guests stay near their sites and no other atom leaves its own by most of a bond. Other defects of the same atoms, such as swaps, weren't searched in full. Charge transition levels are thermodynamic, between the lowest shapes and spins found at each charge, and include the weakly screened energy of charging a sheet in vacuum. Of the band gaps, only the screened hybrid's and G₀W₀'s have that energy too, so a level just beyond another method's edge (a negative depth) can be inside a free sheet's gap. The screened hybrid's depths can be a few tenths of an eV too large, as its gap is mostly wider than G₀W₀'s and lacks spin–orbit coupling. A substrate or a dielectric would narrow the gap, and make donors and acceptors shallower. A carrier spreads over the cell if its mean weight on the outer half of the atoms is over 60% of that on all. A charge that is only such a carrier isn't counted, and a method that doesn't hold a charge has no value for its levels. A defect that is positive at mid-gap acts as a donor, and one that is negative as an acceptor, while a neutral one may still be a deep trap. There two charges are given where a level lies within 0.1 eV, and a neutral defect's spread carrier counts as given up. The screening length is 2π times the in-plane polarisability. One-electron levels are Kohn–Sham eigenvalues above that method's valence band, aligned by the far atoms with no charge correction. They're among the ten bands on either side of the last filled one, less those that spread over the cell. Without spin or spin–orbit coupling each holds two electrons. HSE06's solid reservoirs have r²SCAN+rVV10's cells, which are scaled to its own minimum unless they hold layers, chains or molecules. In a limit that is rich in one of the host's elements, the monolayer sets the other's, and no further compound is considered. A method in which the monolayer is unstable against its elements has no such limits. Heights count from the bent sheet, and nearest atoms are in Å from the defect's middle, with z along the normal. Moments are Hirshfeld's. A small v is a vacancy.", "notes": ["HSE06 suits metals poorly, so its formation energies that rest on metallic Pd are less sure, though the levels don't rest on that. In HSE06, r²SCAN+rVV10 and rev-vdW-DF2 that metal has a cohesion of about 3.0, 4.4 and 4.0 eV an atom.", "The functionals differ over magnetic metals, and HSE06 suits them least, so formation energies from metallic Fe are less sure, though the levels don't rest on that. In HSE06, r²SCAN+rVV10 and rev-vdW-DF2 that metal has 2.9, 2.6 and 2.1 μB, and a cohesion of 3.3, 4.9 and 5.0 eV an atom.", "Fe_Pd(-1) is counted, in r²SCAN+rVV10 and the runs that start from it, with a net spin of 1 μB.", "At the charge +2, HSE06 didn't hold a further hole at the defect.", "At the charge -2, HSE06 didn't hold a further electron at the defect.", "In HSE06 the charge +1 is stable over less than 0.15 eV, which is within the method's error.", "In the screened hybrid the charge -1 is stable over less than 0.15 eV, which is within the method's error."], "host_values": {"lattice_constants_Å": {"HSE06": [5.427, 5.524], "r²SCAN+rVV10": [5.407, 5.526], "rev-vdW-DF2": [5.435, 5.551]}, "bonds_in_HSE06_Å": {"S–S": [2.08], "Pd–S": [2.31, 2.32]}, "band_gap_eV": {"HSE06": 2.19, "screened hybrid": 2.76, "r²SCAN+rVV10": 1.44, "rev-vdW-DF2": 1.3, "r²SCAN+rVV10 with spin–orbit coupling": 1.41, "G₀W₀ from r²SCAN, on HSE06's structure": 2.49}, "valence_band_from_the_vacuum_eV": {"HSE06": -6.2, "screened hybrid": -6.53, "r²SCAN+rVV10": -5.75, "rev-vdW-DF2": -5.78, "r²SCAN+rVV10 with spin–orbit coupling": -5.75}, "static_screening_length_in_r²SCAN+rVV10_Å": 24.8, "formation_energy_eV_per_formula_unit": {"HSE06": -1.29, "r²SCAN+rVV10": -0.65, "rev-vdW-DF2": -0.58}}, "formation_energy_when_neutral_eV": {"from bcc Fe and fcc Pd": {"HSE06": 0.55, "r²SCAN+rVV10": 0.57, "rev-vdW-DF2": 0.65}, "on the two limits": "They are lower bounds, since a guest's own compounds with the host's elements may form first, which can raise them by several eV.", "S-rich, with Fe from bcc Fe": {"HSE06": -0.74, "r²SCAN+rVV10": -0.08, "rev-vdW-DF2": 0.07}, "Pd-rich, with Fe from bcc Fe": {"HSE06": 0.55, "r²SCAN+rVV10": 0.57, "rev-vdW-DF2": 0.65}}, "charge_with_the_Fermi_level_at_mid_gap": {"HSE06": "0", "screened hybrid": "0", "r²SCAN+rVV10": "0", "rev-vdW-DF2": "0"}, "charges_stable_within_the_gap": {"HSE06": [1, 0], "screened hybrid": [1, 0, -1]}, "charge_transition_levels": [{"transition": "(+1/0)", "from_the_vacuum_eV": {"HSE06": -6.13, "screened hybrid": -6.19, "r²SCAN+rVV10": -6.01, "rev-vdW-DF2": -6.01, "r²SCAN+rVV10 with spin–orbit coupling": -6.01}, "above_the_valence_band_eV": {"HSE06": 0.07, "screened hybrid": 0.34, "r²SCAN+rVV10": -0.26, "rev-vdW-DF2": -0.23, "r²SCAN+rVV10 with spin–orbit coupling": -0.27}, "below_the_conduction_band_eV": {"HSE06": 2.12, "screened hybrid": 2.42, "r²SCAN+rVV10": 1.7, "rev-vdW-DF2": 1.52, "r²SCAN+rVV10 with spin–orbit coupling": 1.68}}, {"transition": "(0/-1)", "caution": "Some of these results are doubtful; see the notes after them.", "from_the_vacuum_eV": {"HSE06": -3.74, "screened hybrid": -3.78, "r²SCAN+rVV10": -3.93, "rev-vdW-DF2": -4.36, "r²SCAN+rVV10 with spin–orbit coupling": -3.93}, "above_the_valence_band_eV": {"HSE06": 2.46, "screened hybrid": 2.75, "r²SCAN+rVV10": 1.83, "rev-vdW-DF2": 1.42, "r²SCAN+rVV10 with spin–orbit coupling": 1.82}, "below_the_conduction_band_eV": {"HSE06": -0.28, "screened hybrid": 0.01, "r²SCAN+rVV10": -0.39, "rev-vdW-DF2": -0.12, "r²SCAN+rVV10 with spin–orbit coupling": -0.4}, "notes_on_the_results": {"caution": ["At the charge -1, r²SCAN+rVV10 has another shape or spin than HSE06, and rev-vdW-DF2 starts from that."]}}], "agreement_of_the_methods": "HSE06, r²SCAN+rVV10 and rev-vdW-DF2 agree on the sign of the formation energy from the elements, and span 0.10 eV, or 15% of the largest. HSE06, screened hybrid, r²SCAN+rVV10 and rev-vdW-DF2 agree on its charge at mid-gap. From the vacuum, the 4 functionals' (+1/0) levels span 0.18 eV, or 8% of HSE06's gap. From the vacuum, the 4 functionals' (0/-1) levels span 0.62 eV, or 28% of HSE06's gap.", "states": [{"charge": 1, "method": "HSE06", "net_spin_μB": 3, "structure": "One Fe lies on a site of Pd, with 4 S at 2.28 Å.", "largest_moments_μB": ["Fe 3.12"], "Bader_charges_e": ["Fe +1.12"], "one_electron_levels_in_the_gap_eV": {"HSE06": ["0.97: up, empty, 65% on S, 22% on Fe, 13% on Pd", "2.11: up, empty, 52% on S, 47% on Pd", "1.38: down, empty, 59% on Fe, 28% on S, 13% on Pd", "1.55: down, empty, 69% on Fe, 23% on S, 8% on Pd", "1.91: down, empty, 78% on Fe, 15% on S, 7% on Pd", "2.17: down, empty, 50% on S, 43% on Pd, 7% on Fe"], "r²SCAN+rVV10 with spin–orbit coupling": ["0.28: empty", "0.47: empty", "0.84: empty", "0.95: empty", "1.36: empty", "1.39: empty"]}, "charge_correction_eV": 0.73, "nearest_atoms": ["Fe 0.00 0.00 0.00", "S -2.13 -0.59 0.55", "S 2.13 0.59 -0.55", "S -0.57 2.15 0.53", "S 0.57 -2.15 -0.53", "S 3.28 -0.63 0.68", "S -3.28 0.63 -0.68", "S 0.60 3.39 -0.66", "S -0.60 -3.39 0.66"]}, {"charge": 0, "method": "HSE06", "net_spin_μB": 2, "structure": "One Fe lies on a site of Pd, with 4 S at 2.25 Å.", "largest_moments_μB": ["Fe 2.12"], "Bader_charges_e": ["Fe +0.91"], "one_electron_levels_in_the_gap_eV": {"HSE06": [], "r²SCAN+rVV10 with spin–orbit coupling": ["0.21: filled"]}, "nearest_atoms": ["Fe 0.00 0.00 0.00", "S 0.58 -2.11 -0.52", "S -0.58 2.11 0.53", "S -2.11 -0.61 0.56", "S 2.11 0.61 -0.56", "S 3.28 -0.61 0.67", "S -3.28 0.61 -0.67", "S 0.59 3.38 -0.65", "S -0.59 -3.38 0.65"], "next_states_found": [{"higher_by_eV": {"HSE06": 0.06}, "net_spin_μB": 4, "structure": "One Fe lies on a site of Pd, with 4 S at 2.41 Å. The sheet bends by 0.2 Å across the cell."}]}, {"charge": -1, "method": "HSE06", "net_spin_μB": 3, "structure": "One Fe lies on a site of Pd, with 4 S at 2.33 (×2) and 2.39 (×2) Å.", "largest_moments_μB": ["Fe 3.11"], "Bader_charges_e": ["Fe +0.88"], "one_electron_levels_in_the_gap_eV": {"HSE06": ["0.10 (×2): up, filled, 70% on S, 28% on Pd", "1.21: up, filled, 63% on S, 25% on Fe, 13% on Pd", "0.10: down, filled, 71% on S, 28% on Pd", "0.79: down, filled, 83% on Fe, 14% on S", "1.62: down, filled, 46% on Fe, 36% on S, 18% on Pd"], "r²SCAN+rVV10 with spin–orbit coupling": ["0.06 (×2): filled", "0.37: filled", "0.41: filled", "0.56: filled", "0.95: filled", "1.19: filled"]}, "charge_correction_eV": 0.7, "nearest_atoms": ["Fe 0.00 0.00 0.00", "S 0.58 -2.16 -0.66", "S -0.58 2.16 0.66", "S 2.17 0.66 -0.76", "S -2.17 -0.66 0.76", "S -3.29 0.59 -0.48", "S 3.29 -0.59 0.48", "S 0.56 3.40 -0.57", "S -0.56 -3.40 0.58"], "next_states_found": [{"higher_by_eV": {"HSE06": 0.34}, "net_spin_μB": 1, "structure": "One Fe lies on a site of Pd, with 4 S at 2.20 (×2) and 2.22 (×2) Å."}]}], "lowest_neutral_shapes_of_the_search": [{"method": "r²SCAN+rVV10, roughly, in the small cell", "above_the_lowest_eV": 0.0, "net_spin_μB": 2, "structure": "One Fe lies on a site of Pd, with 4 S at 2.22 (×3) and 2.24 Å."}, {"method": "r²SCAN+rVV10, roughly, in the small cell", "above_the_lowest_eV": 1.28, "net_spin_μB": 4, "structure": "One S lies 0.63 Å outwards and 0.98 Å sideways from a site of S, with 1 S at 2.09 Å, 1 Pd at 2.39 Å and 1 Fe at 2.40 Å. From it, that site's other neighbours are 1 Pd at 3.51 Å. One Fe lies 0.31 Å along the normal and 0.24 Å sideways from a site of Pd, with 4 S at 2.28, 2.38 (×2) and 2.40 Å. From it, that site's other neighbours are 1 S at 2.98 Å. Those two sites are 3.38 Å apart. Of the host's atoms, these have drawn together: Pd–S from 3.38 to 2.40 Å. The sheet bends by 0.2 Å across the cell."}], "run_times": ["r²SCAN+rVV10 single point in our DFT code (48 atoms): 17 s on 4 vCPUs (AMD EPYC).", "r²SCAN+rVV10 rough relaxations of the search, up to eight in turn, in our DFT code, 21 runs (48 atoms): 66 to 1,972 s each on 4 vCPUs (AMD EPYC 9755).", "relaxations with a learned potential, and not DFT (48 atoms): 2 s on one shared H100.", "r²SCAN+rVV10 single point in our DFT code, 5 runs (72 atoms): 37 to 292 s each on 16 vCPUs (AMD EPYC, AMD EPYC 9755, Intel Xeon).", "r²SCAN+rVV10 relaxation in our DFT code, 12 runs (72 atoms): 158 to 794 s each on 16 vCPUs (AMD EPYC 9755).", "HSE06 single point in our DFT code (72 atoms): 10 s on one H200.", "HSE06 relaxation in our DFT code, 8 runs (72 atoms): 17 to 31 s each on one H100.", "HSE06 search for a lower electronic state in our DFT code, 3 runs (72 atoms): 45 to 56 s each on one H100.", "r²SCAN+rVV10 search for a lower electronic state in our DFT code, 3 runs (72 atoms): 377 to 583 s each on 16 vCPUs (AMD EPYC 9755, Intel Xeon 6975P-C).", "screened hybrid single point in our DFT code (72 atoms): 21 s on one H200.", "screened hybrid single point with a search for a lower electronic state in our DFT code, 3 runs (72 atoms): 94 to 107 s each on one H100.", "rev-vdW-DF2 single point in our DFT code (72 atoms): 16 s on 16 vCPUs (AMD EPYC).", "rev-vdW-DF2 relaxation with a search for a lower electronic state in our DFT code, 3 runs (72 atoms): 164 to 280 s each on 16 vCPUs (AMD EPYC 9755, Intel Xeon 6975P-C).", "r²SCAN+rVV10 spin–orbit single point in our DFT code (72 atoms): 13 s on one H200.", "r²SCAN+rVV10 spin–orbit single point with a search for a lower electronic state in our DFT code, 3 runs (72 atoms): 26 to 53 s each on one H100."]}